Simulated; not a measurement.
{"formula": "KNpS3", "space_group": "Pm-3m", "property": "Bader charges", "method": {"name": "r²SCAN+rVV10, with Bader's analysis of the density", "program": "our DFT code", "known_error": "In our tests on over 100 crystals, our DFT code's and VASP's mean charges of an element differed by 0.01 e in the median, and by about 0.3 e at most, in perchlorates, where our DFT code's match a calculation with all the electrons."}, "notes": ["A Bader charge is not an oxidation state: in a salt it's usually smaller, and in an alloy it also counts how the atoms share the space.", "Our own script averages the atoms' charges, and gives any maximum of the density on a bond between two like atoms of a non-metal or metalloid to those atoms.", "Electrons between the atoms, as in an electride, count as an atom's unless the density has a maximum there.", "The values leave out spin–orbit coupling.", "The remaining notes are on the crystal's structure and ground state.", "A partly filled 5f shell has several states in r²SCAN, and a calculation can end in one that is up to 0.1 eV per atom above the lowest, with another gap and another ranking of the magnetic orders.", "The ground state's moments on neptunium are the spins alone, without the orbital moments that spin–orbit coupling brings. The real moments on neptunium, and their order, may be quite different, or they may vanish.", "r²SCAN puts the filled 5f levels of neptunium too high and the empty ones too low, which can close a gap, and then makes its magnetic order unreliable.", "r²SCAN+rVV10 can give a metal moments that are too large, or that the real one lacks, and can choose the wrong order."], "structure": {"cell": {"a": 5.15}, "sites": [["K", "1a", 0, 0, 0], ["Np", "1b", 0.5, 0.5, 0.5], ["S", "3c", 0, 0.5, 0.5]], "relaxed_in": "r²SCAN+rVV10", "starting_structure": "a calculated one from the Alexandria database"}, "values": {"mean_charges_e": {"K": 0.87, "Np": 2.01, "S": -0.96}, "mean_basin_volumes_Å3": {"K": 22.8, "Np": 17.9, "S": 32.0}}, "ground_state": {"method": "r²SCAN+rVV10", "program": "our DFT code", "energy_above_hull_meV_per_atom": 186, "magnetic_order": "ferromagnetic"}, "run_times": {"this_property": ["Our DFT code, r²SCAN+rVV10 single point with Bader charges (5 atoms, 640 k-points, spin-polarised): 1.8 min on 4 vCPUs (Intel Xeon)."]}}